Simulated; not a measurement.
{"formula": "Rb2K2HgAs2", "space_group": "R-3m", "property": "Bader charges", "method": {"name": "r²SCAN+rVV10, with Bader's analysis of the density", "program": "our DFT code", "known_error": "In our tests on over 100 crystals, our DFT code's and VASP's mean charges of an element differed by 0.01 e in the median, and by about 0.3 e at most, in perchlorates, where our DFT code's match a calculation with all the electrons."}, "notes": ["A Bader charge is not an oxidation state: in a salt it's usually smaller, and in an alloy it also counts how the atoms share the space.", "Our own script averages the atoms' charges, and gives any maximum of the density on a bond between two like atoms of a non-metal or metalloid to those atoms.", "The values leave out spin–orbit coupling.", "The remaining notes are on the crystal's structure and ground state.", "Without spin–orbit coupling, a narrow gap in r²SCAN+rVV10 of a compound of Sb, Te, Hg or Tl can be too wide as well as too narrow."], "values": {"mean_charges_e": {"Rb": 0.72, "K": 0.76, "Hg": -0.41, "As": -1.28}, "mean_basin_volumes_Å3": {"Rb": 33.4, "K": 26.5, "Hg": 44.8, "As": 51.9}}, "structure": {"cell": {"a": 5.778, "c": 28.701}, "sites": [["Rb", "6c", 0, 0, 0.2064], ["K", "6c", 0, 0, 0.385], ["Hg", "3a", 0, 0, 0], ["As", "6c", 0, 0, 0.0864]], "relaxed_in": "r²SCAN+rVV10", "starting_structure": "a calculated one from the Open Quantum Materials Database"}, "ground_state": {"method": "r²SCAN+rVV10", "program": "our DFT code", "energy_above_hull_meV_per_atom": 4, "magnetic_order": "none"}, "notes_on_the_results": {"notes": ["The basins leave out 3% of the cell, where the density is under 0.001 electrons per bohr³."]}, "run_times": {"this_property": ["Our DFT code, r²SCAN+rVV10 single point with Bader charges (7 atoms, 196 k-points): 28 s on 4 vCPUs (Intel Xeon)."]}}